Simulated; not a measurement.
{"formula": "Ca5Cr3O12", "space_group": "Pnma", "property": "orbital make-up of the electronic states", "method": {"name": "r²SCAN+U (U = 1 eV on Cr), with Löwdin's projections of the states", "program": "our DFT code", "known_error": "In our tests on eleven compounds of Cr to Ni, VASP's U, which acts on other orbitals than our DFT code's, gave the d states 1 to 9 points more of the valence edge, in one made the lowest empty state another band's, and moved the d states' centre up by up to 0.4 eV and the anion's p down by up to 0.6 in the five where those were compared, while another choice of orbitals often changes a share by 10 to 60% of itself."}, "notes": ["Our DFT code projects the states on free atoms' orbitals, made orthogonal by Löwdin's method, and our own script averages over energy, so counts and shares are approximate.", "A shell's centre is the mean energy of the middle 80% of its filled states, over all its element's atoms, and its marks are the means around their 10% and 90% points. Its count includes its share of the bonds, so a formally empty shell has one too.", "What a shell has below the lowest energy that is counted, as in the 2s bands of N, O and F, is left out, so its count can be short.", "Energies are from the Fermi level, and states are counted down to −12 eV. A shell may have gaps between its marks, so its centre is a mean and needn't be a level. Weight in a distant band can pull a mark far out, and the centre too.", "The U lowers the filled states of the shell that it acts on and raises the empty ones, so these figures depend on its size.", "Densities of states are of both spins, and are converged to about 5%, except beside narrow peaks and in dips. Those at the Fermi level are averaged over about 0.1 eV, so beside a steep edge they take in its tail.", "The rest of the states lies in shells that aren't named, such as most elements' outer s, or in no orbital, as between the atoms. Most metals' empty p shells aren't projected on, so their neighbours' counts and shares take in part of that weight.", "The empty d shell of Ca is projected on for the shares, and not for the counts.", "The d shell of Ca is wide enough to take in part of the neighbours' states, so its weight at the Fermi level can be too high.", "The remaining notes are on the crystal's structure and ground state.", "r²SCAN+U can choose the wrong magnetic order, or give one to a crystal that really has none."], "caution": "The crystal's structure or ground state is in some doubt; see the notes after the results.", "structure": {"cell": {"a": 6.719, "b": 16.009, "c": 10.27}, "sites": [["Ca", "4c", 0.0441, 0.25, 0.179], ["Ca", "8d", 0.1245, 0.5923, 0.567], ["Ca", "8d", 0.1829, 0.6064, 0.1683], ["Cr", "4c", 0.0269, 0.25, 0.578], ["Cr", "8d", 0.1373, 0.5721, 0.8712], ["O", "4c", 0.276, 0.25, 0.5918], ["O", "4c", 0.4286, 0.25, 0.0742], ["O", "8d", 0.0415, 0.1202, 0.0342], ["O", "8d", 0.0437, 0.6569, 0.3563], ["O", "8d", 0.0731, 0.0085, 0.7684], ["O", "8d", 0.1886, 0.0398, 0.4849], ["O", "8d", 0.2241, 0.6522, 0.7721]], "relaxed_in": "r²SCAN+U (U = 1 eV on Cr)", "starting_structure": "a calculated one from the Materials Project"}, "values": {"filled_shells": {"Cr 3d": {"electrons_per_atom": 4.0, "centre_eV": -4.85, "lower_mark_eV": -6.1, "upper_mark_eV": -0.7}, "O 2p": {"electrons_per_atom": 5.0, "centre_eV": -4.2, "lower_mark_eV": -5.7, "upper_mark_eV": -2.7}}, "states_at_the_fermi_level_per_eV_per_atom": 0.27, "mean_states_per_eV_per_atom_in_ranges_from_the_fermi_level": {"−1.5 to 0 eV": 0.13, "−0.3 to 0 eV": 0.16, "0 to 0.3 eV": 0.17, "0 to 1.5 eV": 0.1}, "shares_at_the_fermi_level_percent": {"Cr 3d": 52, "O 2p": 40, "Ca 3d": 3, "the rest": 5}, "states_at_the_fermi_level_per_eV_per_atom_of_its_element": {"Ca 3d": 0.031, "Cr 3d": 0.93, "O 2p": 0.18}}, "ground_state": {"method": "r²SCAN+U", "program": "our DFT code", "energy_above_hull_meV_per_atom": 13, "magnetic_order": "ferromagnetic", "kind_of_order_is_decided_in_this_method": false}, "notes_on_the_results": {"notes": ["Within 1.5 eV of the Fermi level the density of states, per eV and atom and averaged over about 0.1 eV, is highest (0.53) at −0.50 eV. It stays above half of that from −0.68 to −0.38 eV. Unaveraged, it is under 0.002, as in a gap or a very light band, from about −2.56 to −0.71 eV.", "The remaining notes are on the crystal's structure and ground state.", "The magnetic order is undecided, since the lowest states are too close to rank with confidence.", "The electrons with a U may settle in several states, and this is the lowest that a search found in this cell.", "The ground state's Fermi level lies about 0.4 eV below a gap of about 0.9 eV, with 8 holes between them for every 80 atoms.", "The crystal comes out as a metal with its U, which suits insulators: a U favours moments, and an order of charges or orbitals that would open a gap can be missed."]}, "run_times": {"this_property": ["Our DFT code, r²SCAN+U single point with density of states, 2 runs (80 atoms, 72 k-points, 280-point k-mesh for the density of states, spin-polarised): 12 to 14 min each on 32 vCPUs (AMD EPYC).", "Of these, the runs added for the analysis of the shells (methods run: r²SCAN+U) used 6.4 vCPU-hours.", "Of these, the runs added for the analysis of the Fermi level (methods run: r²SCAN+U) used 7.4 vCPU-hours.", "A calculation may also rest on runs that weren't added for it."]}}